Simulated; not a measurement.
{"step": "MoOBr3* → MoOBr2* + Br*", "face": "Mo₅Si₃(110)", "about": "Part of a network of reactions for the thermal atomic layer deposition of Mo5Si3 on itself. The slab was cut from the crystal at rev-vdW-DF2's lattice (a = 9.661, c = 4.905 Å), and is 6.8 Å thick, with its lowest 39% of atoms held and Si outermost. In rev-vdW-DF2 it had the lowest surface energy of 18 endings of 3 low-index faces that aren't polar, each in its smallest cell, at chemical potentials midway between those of the film's equilibria with its two neighbouring solids. In rev-vdW-DF2's tests of this slab with Cl, CO and an adatom, a finer k-mesh than the energies' moved an energy of adsorption by up to 0.01 eV (0.7%), a wider cell (where the site was the same) by 0.010 eV (0.5%), and more held layers by 0.11 eV (5.8%), where the percentages are of those energies' mean size.", "method": "Plane-wave PAW DFT in our DFT code. rev-vdW-DF2 made the structures and vibrations, from starts that learned potentials proposed, and r²SCAN+rVV10, optB88-vdW and RPBE are single points on those structures. optB88-vdW is close kin to rev-vdW-DF2, so their agreement shows little, and RPBE has no dispersion, so it binds large fragments too weakly. A star marks what is adsorbed. Each fragment is alone in its cell on a clean face, where a film that grows is crowded and rough. Energies are electronic, with no zero-point energy unless they say so. The slab is Mo30Si24, with its lowest 21 atoms held, in a cell of 1.01 nm² by 22.5 Å, with a dipole correction. Its k-mesh is 2×2 shifted for structures and 3×3 for energies, which are extrapolated from a Gaussian smearing of 0.2 eV. Each energy had a search for lower electronic states. rev-vdW-DF2's also tested for a magnet, and the other methods have spin only where it found one. Wavenumbers are with the slab held still, so by the reduced mass the stretch of a bond to one of its atoms is too low, by up to about half where that atom is much the lighter. Reactants and products are each at their lowest found, and apart, from runs that aren't among those timed here. Atoms count as bonded within 1.22 times the sum of their covalent radii plus 0.1 Å, and hollows of different stacking aren't told apart.", "search": "The learned potential PET-MAD began 18 scans and 40 guesses with the bonds half made, and refined the lowest, which it also tried at 24 other places. Another learned potential climbed from 32 copies of the lowest tops. DFT tried 1 of the lowest paths, and a lower one may exist. Moves between sites and conformers are taken to be faster than the step. One calculator jumped between all these structures, which is the likely cause of any warning on its trajectory's energy.", "known_errors": ["Against 15 barriers of small molecules on Ru, Rh, Ir and NiAl, derived from measurements (three are those of functionals that match molecular beams, one of them RPBE), the mean absolute error was 0.41 eV (46% of the mean size) in rev-vdW-DF2, 0.50 (55%) in r²SCAN+rVV10, 0.35 (39%) in optB88-vdW and 0.16 (18%) in RPBE. On average rev-vdW-DF2 put the 7 from the gas 0.56 eV (77%) too low, the 5 splittings on the surface 0.29 eV (31%) too low and the 3 recombinations 0.28 eV (22%) too high. In rev-vdW-DF2, 29 differences between them of over 0.2 eV (0.87 on average) were 58% off, and 86% had the right sign. So rev-vdW-DF2 missed our pass mark (0.2 eV and 25%, with differences under 50% off and 85% right in sign). RPBE met it. Trends between faces are barely tested. No measured case had a halogen, a precursor or a large ligand, or was on Mo or a silicide.", "In all 26 whole reactions that were checked against tabulated enthalpies (of metal halides, carbonyls and RuO₄), all four methods put the way from the gaseous precursor to the film too far uphill, by a mean 1.6 to 1.9 eV a molecule (47% to 57% of the mean size). Their spread doesn't show this error, and how it's shared among the steps is unknown.", "A random 162 steps were searched again on PET-MAD alone, about three times as hard and from another seed. In rev-vdW-DF2 its top was over 0.1 eV lower (about 14% of a typical barrier) in 24, and that much higher in 11. Only 10 of the lower ones were converged saddles that lead to the products, and those were at most 0.5 eV lower.", "As a test of the program alone, VASP made r²SCAN+rVV10 single points on the same structures for 1099 steps of smaller fragments without spin. Its barriers differed from our DFT code's by a mean 0.004 eV (0.6% of their mean size), and by at most 0.03."], "outcome": "The top is a saddle that was converged on DFT's forces, with a negative curvature along its mode. DFT relaxations from its two sides gave the structures before and after it. Those could stop at 0.05 eV/Å, so either may be a shelf and no true minimum.", "top_above_the_reactants_eV": {"rev-vdW-DF2": 0.25, "r²SCAN+rVV10": 0.25, "optB88-vdW": 0.24, "RPBE": 0.22, "range": "0.03 eV, 12% of their mean size (0.01 eV without RPBE)"}, "reaction_energy_eV": {"rev-vdW-DF2": -0.88, "r²SCAN+rVV10": -0.96, "optB88-vdW": -0.85, "RPBE": -0.72, "range": "0.24 eV, 28% of their mean size (0.11 eV without RPBE)", "signs": "agree"}, "rates": {"about": "By transition-state theory, at kT/h over the highest in free energy of the top and the two sides, with no tunnelling, diffusion or count of equivalent paths. Where two fragments meet, a constant is per site, and is to be multiplied by both coverages. The adsorbate's atoms vibrate harmonically on a rigid slab, with imaginary modes and those under 50 cm⁻¹ raised to that, which understates the entropy of what is loosely bound.", "°C": [200, 300, 400], "forward": {"rev-vdW-DF2_zero_point_change_to_the_top_eV": -0.01, "rev-vdW-DF2_prefactor_over_the_top_at_300_°C_per_s": "2.8e+12", "log10_rate_constant_per_s": {"rev-vdW-DF2": [9.8, 10.3, 10.6], "r²SCAN+rVV10": [9.9, 10.3, 10.6], "optB88-vdW": [10.0, 10.4, 10.7], "RPBE": [10.1, 10.6, 10.8], "range": [0.3, 0.3, 0.2], "range_without_RPBE": [0.2, 0.1, 0.1]}}, "backward": {"rev-vdW-DF2_zero_point_change_to_the_top_eV": -0.01, "rev-vdW-DF2_prefactor_over_the_top_at_300_°C_per_s": "4.9e+12", "log10_rate_constant_per_s": {"rev-vdW-DF2": [0.8, 2.9, 4.3], "r²SCAN+rVV10": [-0.1, 2.2, 3.8], "optB88-vdW": [1.2, 3.2, 4.6], "RPBE": [2.7, 4.5, 5.7], "range": [2.8, 2.3, 1.9], "range_without_RPBE": [1.3, 1.0, 0.8]}}}, "in_rev-vdW-DF2": {"apart": {"MoOBr3*": "Mo to 3 Mo and 3 Si; Br to 2 Mo (×2); O to 1 Si", "MoOBr2*": "Mo to 3 Mo and 3 Si; Br to 2 Mo (×2); O to 1 Si", "Br*": "Br to 2 Mo"}, "along_the_path": {"before": {"eV_against_the_top_on_the_structures_mesh": -0.24, "parting_Mo1–Br4_Å": 2.73, "bonded": "Mo to 3 Mo and 3 Si; Br to 2 Mo (×2); O to 1 Si"}, "top": {"eV_against_the_top_on_the_structures_mesh": 0.0, "parting_Mo1–Br4_Å": 3.46, "bonded": "Mo to 3 Mo and 3 Si; Br to 2 Mo (×2); O to 1 Si"}, "after": {"eV_against_the_top_on_the_structures_mesh": -0.07, "parting_Mo1–Br4_Å": 3.9, "bonded": "Mo to 3 Mo and 3 Si; Br to 2 Mo; Br to 2 Mo and 1 Si; O to 1 Si"}}, "at_the_top": {"bonds_to_the_slab_Å": {"Mo1–Si(s)": [2.45, 2.52, 2.58], "Mo1–Mo(s)": [3.06, 3.1, 3.18], "Br2–Mo(s)": [2.63, 2.68], "Br4–Mo(s)": [2.61, 2.64], "O5–Si(s)": [1.66]}, "own_bonds_Å": {"Mo1–Br2": 2.92, "Mo1–Br3": 2.46, "Mo1–O5": 2.0}, "bader_charge_e": -1.65, "bader_charges_e": {"Mo1": 0.94, "Br2": -0.42, "Br3": -0.43, "Br4": -0.43, "O5": -1.3}, "work_function_eV": {"clean": 4.92, "with_it": 5.41}, "d_band_centre_of_the_bonded_atoms_when_clean_eV": -0.34, "largest_move_of_a_slab_atom_Å": 0.21, "wavenumbers_cm-1": "48i 35 74 80 94 104 120 135 163 172 173 232 268 443 675", "structure_Å": "Mo1 0.00 0.00 1.00; Br2 -2.86 0.50 1.37; Br3 0.27 -0.73 3.33; Br4 1.04 -3.29 1.24; O5 0.04 1.91 1.58; Mo(s) 0.57 0.63 -1.99; Si(s) -1.08 -1.16 -0.96; Mo(s) -2.04 1.49 -0.93; Mo(s) 1.61 -1.82 -0.87; Si(s) 2.22 0.58 0.13; Si(s) 0.47 2.35 0.04; Mo(s) -3.83 -0.48 -0.93; Mo(s) -0.25 -3.83 -0.97"}}, "run_times": ["a search for a fragment's poses with the learned potential PET-MAD (59 atoms): 705 s on 16 vCPUs (Intel Xeon).", "a search for a step's saddles with the learned potential PET-MAD (59 atoms): 729 s on 16 vCPUs (Intel Xeon).", "rev-vdW-DF2 search for a saddle and its ends in our DFT code, with the learned potential PET-MAD choosing the steps (59 atoms): 293 s on 16 vCPUs (Intel Xeon).", "rev-vdW-DF2 relaxation of a slab in our DFT code (54 atoms): 20 s on 16 vCPUs (AMD EPYC).", "rev-vdW-DF2 single point on a slab in our DFT code, with a search for lower electronic states, 3 runs (54 to 59 atoms): 14 to 350 s each on 16 vCPUs (AMD EPYC, Intel Xeon).", "r²SCAN+rVV10 single point on a slab in our DFT code, with a search for lower electronic states, 2 runs (54 to 59 atoms): 105 to 171 s each on 16 vCPUs (Intel Xeon).", "optB88-vdW single point on a slab in our DFT code, with a search for lower electronic states, 2 runs (54 to 59 atoms): 19 to 58 s each on 16 vCPUs (AMD EPYC).", "RPBE single point on a slab in our DFT code, with a search for lower electronic states, 2 runs (54 to 59 atoms): 16 to 49 s each on 16 vCPUs (AMD EPYC, Intel Xeon).", "searches for saddles and their ends with a learned potential, and not DFT (59 atoms): 20 s on one shared H100.", "rev-vdW-DF2 force constants of an adsorbate by finite differences in our DFT code (59 atoms): 205 s on 16 vCPUs (Intel Xeon)."]}